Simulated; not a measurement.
{"formula": "Mg3N2", "space_group": "Ia-3", "property": "lattice thermal conductivity", "of": {"temperature_K": 600}, "method": {"name": "the phonons' Boltzmann equation with three-phonon, four-phonon and isotope scattering, and wave-like tunnelling between branches, on forces from r²SCAN", "program": "The DFT code, phono3py 4.13 and FourPhonon 1.3, with our own scripts for the force constants", "known_error": "In our test of r²SCAN near 300 K on 44 crystals that are bonded in three dimensions, it lay typically 13% above single crystals' measured values and 50% above polycrystals', and one in ten was off by a factor of 2."}, "notes": ["The conductivity is a mean over directions, for the perfect lattice as it is at 0 K, whether or not that survives to this temperature.", "The force constants were fitted to the forces in 36 randomly displaced supercells, with Born charges found by perturbation theory with r²SCAN.", "The strongest bonds set the cubic forces' share, which says little of a loosely held atom.", "The carriers' medians are weighted by the heat that each mode carries, and that of the free path needn't be the product of the other two. These medians follow whichever modes still carry the heat, so more scattering can raise them.", "Branches are counted from the lowest at each wavevector.", "The phonons' mesh has 125 wavevectors, and a listed mode's share of the heat is that of all its equivalent wavevectors together. The modes nearest Γ also stand for the longer waves that the mesh misses, so their shares, and those of the lowest frequencies, depend on the mesh.", "Tunnelling between branches is in the conductivity, and is left out of the shares of the heat and of the medians.", "The grains' walls are taken to scatter every phonon.", "An element's sites are numbered in the order in which the structure lists them.", "Wavevectors q are in the reciprocal axes of the conventional cell.", "The remaining notes are on the crystal's structure and ground state.", "The gap in r²SCAN is typically 20 to 30% too narrow, by our tests."], "values": {"conductivity_W_per_m_K": 6.9, "isotopically_pure_conductivity_W_per_m_K": 7.0, "conductivity_in_100_nm_grains_W_per_m_K": 5.3, "frequency_below_which_heat_is_carried_in_100_nm_grains_cm-1": {"50%": 118, "90%": 279}, "percent_of_heat_by_the_lowest_three_branches_in_100_nm_grains": 68, "lattice_thermal_diffusivity_mm2_per_s": 2.2, "isochoric_heat_capacity_MJ_per_m3_K": 3.12, "heat_carriers": {"median_free_path_nm": 26, "median_speed_km_per_s": 5.1, "median_lifetime_ps": 4.9, "percent_of_heat_capacity_that_carries_half_the_heat": 0.61}, "frequency_below_which_heat_is_carried_cm-1": {"50%": 89, "90%": 215}, "percent_of_heat_by_frequency_cm-1": {"0 to 50": 18, "50 to 100": 36, "100 to 150": 22, "150 to 200": 13, "200 to 250": 3, "250 to 300": 2, "300 to 350": 3, "over 350": 4}, "percent_of_heat_by_branch": {"1": 32, "2": 19, "3": 25, "4": 2, "5": 2, "6": 1, "7 to 120": 19}, "modes_that_carry_the_most_heat": [{"branch": 1, "at": "q = (1/5, 1/5, 0)", "equivalent_wavevectors": 12, "frequency_cm-1": 49, "speed_km_per_s": 5.2, "lifetime_ps": 25, "percent_of_heat": 17.5}, {"branch": 3, "at": "q = (1/5, 1/5, 0)", "equivalent_wavevectors": 12, "frequency_cm-1": 87, "speed_km_per_s": 8.9, "lifetime_ps": 5.9, "percent_of_heat": 12.2}, {"branch": 2, "at": "q = (1/5, 1/5, 0)", "equivalent_wavevectors": 12, "frequency_cm-1": 55, "speed_km_per_s": 5.7, "lifetime_ps": 8.9, "percent_of_heat": 7.6}, {"branch": 3, "at": "q = (2/5, 1/5, 1/5)", "equivalent_wavevectors": 24, "frequency_cm-1": 148, "speed_km_per_s": 7.7, "lifetime_ps": 2.7, "percent_of_heat": 6.2}, {"branch": 1, "at": "q = (2/5, 1/5, 1/5)", "equivalent_wavevectors": 24, "frequency_cm-1": 88, "speed_km_per_s": 5.2, "lifetime_ps": 5.2, "percent_of_heat": 5.5}, {"branch": 2, "at": "q = (2/5, 1/5, 1/5)", "equivalent_wavevectors": 24, "frequency_cm-1": 89, "speed_km_per_s": 5.0, "lifetime_ps": 4.3, "percent_of_heat": 4.2}, {"branch": 3, "at": "q = (2/5, 0, 0)", "equivalent_wavevectors": 6, "frequency_cm-1": 118, "speed_km_per_s": 8.5, "lifetime_ps": 5.0, "percent_of_heat": 3.9}, {"branch": 1, "at": "q = (2/5, 2/5, 0)", "equivalent_wavevectors": 12, "frequency_cm-1": 98, "speed_km_per_s": 5.1, "lifetime_ps": 6.8, "percent_of_heat": 3.1}], "heat_capacity_weighted_anharmonic_linewidth_percent_of_frequency": 2.5, "cubic_forces_at_classical_thermal_displacements_percent_of_harmonic": 20, "four_phonon_percent_of_heat_carrying_phonons_scattering": 4, "tunnelling_percent_of_conductivity": 19}, "structure": {"cell": {"a": 9.932}, "sites": [["Mg", "48e", 0.0978, 0.139, 0.6323], ["N", "8a", 0, 0, 0], ["N", "24d", 0.2808, 0, 0.25]], "relaxed_in": "r²SCAN", "starting_structure": "a calculated one from the Materials Project"}, "ground_state": {"method": "r²SCAN", "program": "dft", "energy_above_hull_meV_per_atom": 0, "magnetic_order": "none"}, "notes_on_the_results": {"notes": ["The conductivity would be 3% higher without four-phonon scattering, and 1% higher in the relaxation-time approximation.", "Our own correction for the longest sound waves, which phono3py's mesh samples poorly, gives 16% of the conductivity.", "Tunnelling isn't calculated again for the mean values without four-phonon scattering, with one isotope of each element and in grains, but is held at 1.3 W/(m K).", "By the fitted force constants, the lowest optical mode at Γ is 208 cm⁻¹, with 85% of its kinetic energy on Mg and 15% on N; and the lowest mode of the waves that double the cell, at N, is 122 cm⁻¹, moving the atoms mostly across the wavevector, with 74% of its kinetic energy on Mg and 26% on N (19% on N2).", "A separate calculation of its harmonic spectrum, by frozen waves, found no imaginary mode at its own wavevectors."]}, "run_times": {"this_property": ["Drawing of randomly displaced supercells: 4 s on 4 vCPUs (AMD EPYC).", "r²SCAN single point, 40 runs: from 10 s (120 atoms, 2 k-points) to 47 s (200 atoms, 4 k-points) on 16 vCPUs (AMD EPYC), summing to 15 min.", "r²SCAN DFPT permittivity and Born charges with their ground state (40 atoms, 32 k-points, further k-points of its own for the field's response): 37 s on 16 vCPUs (AMD EPYC).", "phono3py and FourPhonon, phonon Boltzmann transport with three-phonon scattering and randomly sampled four-phonon processes, after a fit of force constants to given forces (40 atoms, 125 three-phonon q-points): 3.2 min on 16 vCPUs (AMD EPYC).", "Together these used 5.1 vCPU-hours."]}}